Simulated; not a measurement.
{"formula": "Cu2TiSe3", "space_group": "C2/m", "property": "point defect", "of": {"defect": "interstitial Cu"}, "method": {"name": "r²SCAN supercell at one k-point, searched from several starting structures in PBEsol, corrected for its size, and set against HSE06's band edges", "program": "VASP 6.6.1, with our DFT code for the band edges and the permittivity, and pydefect 0.10.1 for the correction"}, "notes": ["Where Cu has a partly filled d or f shell, its levels are less sure, since r²SCAN misplaces such a shell.", "Only its likeliest places were calculated, so a lower one may have been missed. Only the nearest neighbours are listed, so longer bonds may be left out.", "The remaining notes are on the crystal's structure and ground state.", "r²SCAN puts Cu's and Ag's filled d levels too high, so such a compound's gap is typically 0.6 to 1.1 eV too narrow, and can close."], "caution": "Some of these results are doubtful; see the notes after them.", "structure": {"cell": {"a": 18.724, "b": 3.758, "c": 6.691, "beta": 95.09}, "sites": [["Cu", "4i", 0.0418, 0, 0.1635], ["Cu", "4i", 0.2898, 0, 0.5626], ["Ti", "4i", 0.3532, 0, 0.9427], ["Se", "4i", 0.0901, 0, 0.8431], ["Se", "4i", 0.2448, 0, 0.2107], ["Se", "4i", 0.4172, 0, 0.6409]], "relaxed_in": "r²SCAN", "starting_structure": "a calculated one, made by putting other elements into a structure from the Materials Project or the Crystallography Open Database and relaxing it with the learned potential PET-OMat"}, "values": {"host_band_gap_eV": 0.84, "stable_charges": [1, 0], "transition_levels": [{"charges": "+1/0", "above_valence_band_eV": 0.74, "below_conduction_band_eV": 0.1, "kind": "shallow donor"}], "formation_energy_with_fermi_level_at_valence_band_top_eV": {"+1": -0.08, "0": 0.66}, "formation_energy_with_fermi_level_in_mid_gap_eV": 0.34, "growth_for_these_energies": {"favours_the_defect": "most", "chemical_potentials_from_elements_at_0_K_eV": {"Cu": 0.0}, "in_equilibrium_with": ["elemental Cu"]}, "opposite_growth": {"chemical_potentials_from_elements_at_0_K_eV": {"Cu": -0.14}, "in_equilibrium_with": ["solid TiSe₂ from the Materials Project", "solid Cu₃TiSe₄ from OQMD"], "adds_to_formation_energy_eV": 0.14}}, "ground_state": {"method": "r²SCAN", "program": "our DFT code", "energy_above_hull_meV_per_atom": 0, "magnetic_order": "none"}, "notes_on_the_results": {"notes": ["Charges from +3 to −1 were calculated, in a supercell of 48 atoms whose images lie 10.1 Å apart. There, at one mean-value k-point, away from Γ, VASP relaxed eleven defect structures with PBEsol, and then, with r²SCAN, the best at each charge that the defect held. A relaxation stops, often at its first step in the second functional, once it is predicted to gain under 4 meV more in the first or 8 meV in the second, and that gain is counted. One that runs out of steps may have up to 50 meV left. The size correction (after Kumagai and Oba) uses a static permittivity of 12 to 31 by axis, from our DFT code's perturbation theory with r²SCAN. That functional gives this crystal a direct gap of only 0.47 eV, so the permittivity is a rough one, from a coarse k-mesh that avoids the points of high symmetry.", "Aligned by the mean electrostatic potential, HSE06's valence-band top lies 0.35 eV below r²SCAN's, and its conduction-band bottom 0.16 eV above r²SCAN's, whose gap is 0.33 eV with the supercell's settings. Unless it is said below, a deep level stays put while those edges move, so its depth changes by that edge's shift.", "The level (+1/0) is shallow: no deeper state of its electron was found by a search that began in PBEsol, and a hydrogen-like model with a calculated band mass of 2.3 free-electron masses binds it by roughly 0.099 eV.", "At a charge of +1, it has 2 Cu at 2.50 Å and 6 Se at 2.62 to 2.75 Å.", "With the Fermi level less than 0.08 eV above the valence-band top its energy is below zero, so it would form until it had pushed the Fermi level back."], "on_the_method": {"known_error": "This sort of defect wasn't checked systematically, but donors' levels deeper than 0.1 eV were 0.4 eV from measured ones on average, and anion vacancies' 0.6 eV; formation energies were 0.5 eV off for Schottky and Frenkel pairs, nearly all in halides, and a like calculation of neutral oxygen vacancies was 0.8 eV off."}}, "run_times": {"this_property": ["Our DFT code, r²SCAN single point (12 atoms, 36 k-points): 9 s on 4 vCPUs (Intel Xeon).", "Our DFT code, HSE06 single point with band energies (12 atoms, 80 k-points, bands at 4 k-points): 4.3 min on 16 vCPUs (AMD EPYC).", "Our DFT code, HSE06 single point (12 atoms, 80 k-points): 3.1 min on 16 vCPUs (AMD EPYC).", "Our DFT code, r²SCAN single point with band energies (12 atoms, 135 k-points, bands at 4 k-points): 23 s on 4 vCPUs (Intel Xeon).", "Our DFT code, r²SCAN DFPT permittivity and Born charges with their ground state (12 atoms, 36 k-points): 3.6 min on 16 vCPUs (AMD EPYC).", "Our DFT code, r²SCAN DFPT Γ-point phonons with their ground state (12 atoms, 36 k-points): 16 min on 16 vCPUs (AMD EPYC).", "pydefect, finite-size charge corrections, 10 runs: 2 to 3 s each on 4 vCPUs (AMD EPYC), summing to 28 s.", "Its runs, timed or not, include those on the perfect crystal, and any on an element, but not those behind its hull of competing phases."]}}